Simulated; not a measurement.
{"subject": "Diffusion of one Zn adatom on bare anatase TiO₂(101)", "series": ["Adatoms on bare anatase TiO₂(101), in which the adatom changes", "Zn adatoms on bare faces of compounds and semiconductors, in which the substrate changes"], "substrate": "The cell has Ti₄₈O₉₆ and one adatom, in 11.33 × 10.25 Å at 90°, and is 28.3 Å high. The slab was cut from the bulk crystal, with 4 corrugated layers, of which the lowest is held. Its back is bare. Its lattice constants are r²SCAN+rVV10's. The clean slab was relaxed in each semilocal method, also from one random shake, which found nothing lower by over 0.02 eV.", "method": {"r²SCAN+rVV10": "Plane-wave PAW in the DFT code, with a cutoff of 570 eV (the middle of a smooth one), 2 × 2 k-points shifted off Γ, Gaussian smearing of 0.01 eV extrapolated to zero, and a dipole correction. Spin is collinear, with a free moment. Each site and saddle is converged to 0.03 eV/Å on DFT's own forces, and each saddle's DFT curvature along its path is negative or nearly zero, unless a doubt says otherwise. Forces had an SCF tolerance of 1e-6 eV an atom, which is looser than the default. Each energy had the default, and the program's search for lower electronic states.", "rev-vdW-DF2": "Converged in the same way in the same cell, with a cutoff of 510 eV. r²SCAN+rVV10's points didn't give its barriers, so it had a search of its own, from those paths.", "PBEsol": "Converged in the same way in the same cell, with a cutoff of 510 eV. Its points began at r²SCAN+rVV10's, and it had no search of its own for other sites or paths.", "HSE06+D3(BJ)": "Single points on r²SCAN+rVV10's structures, at 510 eV, with the search for lower electronic states. D3 has its published weights, under which its coefficients can jump along a path, so the barriers are HSE06's without it. Only each route's highest saddle was repeated.", "search": "The learned potential PET-MAD-S v1.6.0 and then PET-OMat-S v1.0.0, corrected to this case's 342 r²SCAN+rVV10 points, proposed the structures. From 14 unlike places it found 5 sites and traced 13 paths between sites. Exchange with the surface's atoms isn't covered. Every energy here is DFT's, but which sites a saddle joins, and the stability of each point in other directions, rest on that corrected potential. Further rounds let routes stop at minima beneath the surface that lie above the lowest site, but DFT converged no lower route, so the sites and routes are the earlier rounds'.", "left_out": "The energies have no zero-point or thermal part, and no spin–orbit coupling. The cell is neutral, and the surface has no defects but those named."}, "known_errors": ["Against 87 measured barriers on flat faces, mostly of metals, r²SCAN+rVV10's median error is 26% (0.08 eV), more often too high than too low, which misses our mark of 20%. Between cases that share an adatom or a substrate and differ by over 0.1 eV, it has the right order in 169 of 186 pairs, with a mean error of 47% of the mean difference. The measurements have errors too, and those of different laboratories sometimes differ severalfold. Only 9 of them aren't on metals (Ge(001), Si(001), TiO2(110), graphene), and there the median error is 31% (0.09 eV), or 26% in PBEsol.", "Against 26 measured adsorption energies of metal atoms, nearly all on metals, r²SCAN+rVV10's median error is 26% (0.53 eV; always guessing the measured median gives 15%), and it binds too strongly in 21. That misses our mark of 10%.", "A harder search from other starts, begun on another potential, was made for 19 random cases of this sort (4 slower ones, on the less symmetric faces above all, had not ended, and may do worse). It changed 1 of 18 barriers by over 0.03 eV (+0.12 eV), and 3 more had a value in only one of the searches. Rearranged structures are only met by chance, and it met one over 0.1 eV below the usual search's lowest in 4 of those cases. In one its lowest site was 0.1 eV (3%) lower.", "Thicker or wider slabs of this sort weren't tried with an adatom."], "meanings": "An adsorption energy is from the clean slab and the free atom, and is negative where the atom binds. A barrier for hopping is the highest saddle on the lowest route that was found from the adatom's lowest site to a copy of it, less that site's energy. A structure counts as rearranged, and not as a site, if an atom of the slab has left its place, or if the adatom lies over 2 Å below where it would touch the slab from above (by covalent radii).", "doubts": ["Some of these results are doubtful; see the notes after them."], "energies_eV": {"barrier for hopping, in the easiest direction": {"r²SCAN+rVV10": 0.372, "PBEsol": 0.47}, "adsorption energy": {"r²SCAN+rVV10": -0.523, "rev-vdW-DF2": -0.231, "PBEsol": -0.528}, "adsorption energy in the rearranged structure": {"r²SCAN+rVV10": -0.597}}, "not_found": ["rev-vdW-DF2 has no barrier for hopping in the easiest direction, as its search ended with no route whose site and highest saddle it had both matched to converged ones.", "HSE06 has no barrier for hopping in the easiest direction, as it puts the saddle's structure 0.601 eV below the site's.", "r²SCAN+rVV10 has no barrier for hopping in any other direction, as it didn't converge on a saddle at the top of the path.", "The adsorption energy isn't given in HSE06+D3(BJ), as it puts a saddle's structure at least 0.44 eV below the site's."], "agreement_between_methods": ["The barrier for hopping spans 0.098 eV among these 2 methods, or 23% of their mean size.", "The adsorption energy spans 0.297 eV among these 3 methods, or 70% of their mean size.", "They agree on the sign of each energy that more than one of them gives."], "rates_per_second": {"about": "At 25, 100, 250 and 400 °C, for crossing one copy of that saddle from the site that its barrier counts from, by transition-state theory with no tunnelling or recrossing. The prefactors haven't been checked against measurements, and an error of 0.1 eV in a barrier changes a rate 49-fold at 25 °C and 5.6-fold at 400 °C.", "hopping, in the easiest direction": {"prefactor": "6.2e12, 7.8e12, 1.1e13, 1.4e13 (assumed to be kT/h, so these rates may be tenfold off or more)", "r²SCAN+rVV10": "3.2e6, 7.4e7, 2.8e9, 2.3e10", "PBEsol": "7.1e4, 3.5e6, 3.2e8, 4.2e9", "fastest_over_slowest": "45, 21, 8.8, 5.4"}}, "routes_in_r²SCAN+rVV10": {"barrier for hopping, in the easiest direction": "The route runs along [010]. On the corrected potential the route has 5 moves, of 0.7, 1.9, 3.8, 1.9 and 0.7 Å, and advances by (3.8, 0.0) Å."}, "sites_and_saddles_in_r²SCAN+rVV10": {"lowest site": {"nearest_neighbours_A": "2 O at 1.84, 1 O at 2.08, 1 O at 2.32, 2 Ti at 2.88, 2 Ti at 2.97", "height_over_the_clean_slab's_outermost_atom_A": 0.32, "most_displaced_atom_of_the_slab": "O, by 0.25 Å", "adatom's_Bader_charge_e": 1.29, "adatom's_Hirshfeld_moment_muB": 0.0, "highest_filled_and_lowest_empty_level_at_the_sampled_k_points_from_the_vacuum_eV": {"r²SCAN+rVV10": [-4.19, -4.02], "HSE06+D3(BJ)": [-3.96, -3.6]}, "atoms_around_the_adatom_A": "Zn 0.00 0.00 0.00; O 1.83 -0.13 -0.19; O -1.83 -0.13 -0.19; O 0.00 1.42 -1.52; O 0.00 -2.10 -0.99; Ti 1.98 -1.69 -1.24; Ti -1.98 -1.69 -1.24; Ti 1.95 1.21 -1.89; Ti -1.95 1.21 -1.89; O 1.96 -0.67 -2.69; O -1.96 -0.67 -2.69; O 1.89 2.97 -1.03; O -1.89 2.98 -1.04; Ti 0.00 3.51 -1.20"}, "saddle of the hop in the easiest direction": {"energy_over_the_lowest_site_eV": 0.372, "nearest_neighbours_A": "1 O at 3.19, 1 O at 3.20, 1 O at 3.32, 1 Ti at 3.86, 1 Ti at 3.87", "height_over_the_clean_slab's_outermost_atom_A": 2.42, "most_displaced_atom_of_the_slab": "O, by 0.01 Å", "adatom's_Bader_charge_e": 0.05, "adatom's_Hirshfeld_moment_muB": 0.0, "highest_filled_and_lowest_empty_level_at_the_sampled_k_points_from_the_vacuum_eV": {"r²SCAN+rVV10": [-6.05, -4.98], "HSE06+D3(BJ)": [-6.12, -4.55]}, "adatom's_rough_share_of_the_motion_along_the_path": 0.93, "atoms_around_the_adatom_A": "Zn 0.00 0.00 0.00; O 1.88 0.89 -2.42; O -1.90 0.89 -2.42; O -0.01 -1.22 -3.09; Ti 1.88 -0.71 -3.30; Ti -1.90 -0.71 -3.30"}, "other site 1": {"energy_over_the_lowest_site_eV": 0.151, "nearest_neighbours_A": "2 O at 2.00, 1 O at 2.29, 1 O at 3.04, 2 Ti at 3.11, 2 Ti at 3.36, 1 Ti at 3.45", "height_over_the_clean_slab's_outermost_atom_A": 0.83, "most_displaced_atom_of_the_slab": "O, by 0.17 Å", "adatom's_Bader_charge_e": 0.79, "adatom's_Hirshfeld_moment_muB": 0.64, "cell's_moment_muB": 2.0, "highest_filled_and_lowest_empty_level_at_the_sampled_k_points_from_the_vacuum_eV": {"r²SCAN+rVV10": [-4.65, -4.54]}, "atoms_around_the_adatom_A": "Zn 0.00 0.00 0.00; O 1.75 -0.57 -0.79; O -1.75 -0.57 -0.79; O 0.00 0.99 -2.07; O 0.00 -2.65 -1.50; Ti 1.92 0.67 -2.35; Ti -1.92 0.67 -2.35; Ti 1.91 -2.16 -1.73; Ti -1.91 -2.16 -1.73; Ti 0.00 3.00 -1.69; O 1.90 2.48 -1.54; O -1.90 2.48 -1.54; O 1.94 -1.19 -3.21; O -1.94 -1.19 -3.21"}, "rearranged structure": {"energy_over_the_lowest_site_eV": -0.075, "place": "beneath the surface", "nearest_neighbours_A": "2 O at 1.95, 2 O at 1.97, 1 O at 2.25, 1 Ti at 2.82, 2 Ti at 2.84, 2 Ti at 2.94, 1 O at 2.96, 1 Ti at 3.06, 2 Ti at 3.25", "height_over_the_clean_slab's_outermost_atom_A": -3.15, "most_displaced_atom_of_the_slab": "O, by 0.21 Å", "adatom's_Bader_charge_e": 1.31, "adatom's_Hirshfeld_moment_muB": 0.0, "highest_filled_and_lowest_empty_level_at_the_sampled_k_points_from_the_vacuum_eV": {"r²SCAN+rVV10": [-4.68, -4.53]}, "atoms_around_the_adatom_A": "Zn 0.00 0.00 0.00; O 1.85 -0.58 -0.25; O -1.85 -0.58 -0.25; O 0.00 0.86 -1.77; O 0.00 -0.70 1.84; O 0.00 2.09 0.84; Ti 0.00 1.35 2.48; Ti -1.98 0.54 -1.96; Ti 1.98 0.54 -1.96; Ti 1.96 -1.09 1.91; Ti -1.96 -1.09 1.91; O 0.00 -2.72 -1.18; Ti 0.00 2.82 -1.18; Ti -1.92 -2.35 -1.15; Ti 1.92 -2.35 -1.15; O 1.89 2.37 -1.23; O -1.89 2.37 -1.23; O 1.88 0.77 2.63; O -1.88 0.77 2.63; O -1.91 -2.84 0.84; O 1.91 -2.84 0.84; O -1.91 -1.28 -2.68; O 1.91 -1.28 -2.68"}}, "in_the_other_searches": {"rev-vdW-DF2": {"lowest site": {"nearest_neighbours_A": "1 Ti at 3.17", "size_of_the_adatom's_moment_muB": 0.0}}}, "clean_surface": {"band_edges_on_a_Γ_centred_2x2_mesh_from_the_vacuum_eV": {"r²SCAN+rVV10": [-7.74, -4.99], "HSE06+D3(BJ)": [-8.47, -4.58]}, "the_same_at_the_k_points_of_the_adatom's_runs,_which_can_miss_the_edges": {"r²SCAN+rVV10": [-7.77, -4.86], "HSE06+D3(BJ)": [-8.5, -4.44]}}, "free_atom": {"moment_muB": {"r²SCAN+rVV10": 0.0, "rev-vdW-DF2": 0.0, "PBEsol": 0.0, "HSE06+D3(BJ)": 0.0}}, "notes_on_the_results": {"doubts": ["The search in r²SCAN+rVV10 ended with a site or path that DFT hadn't converged and that might change a barrier.", "In r²SCAN+rVV10 the routes are those of an earlier round of the search. The last round's corrected potential lost one of them, or put its site or top at a point that DFT hadn't converged, within 0.1 eV.", "The search met a structure in which the atom has gone beneath the surface, or displaced or reacted with its atoms, and which is 0.07 eV lower in r²SCAN+rVV10. So any barriers are those of a metastable adatom, and the barrier to that structure, which wasn't calculated, may be lower.", "For the rearranged structure, the program warned in r²SCAN+rVV10 that it couldn't confirm the electronic state as the lowest.", "For the lowest site, the program warned in HSE06+D3(BJ) that the gap may close between the k-points.", "For the lowest site, the program warned in HSE06+D3(BJ) that it couldn't confirm the electronic state as the lowest."]}, "run_times": ["r²SCAN+rVV10 relaxation of a clean slab (144 atoms): 575 s on 16 vCPUs (Intel Xeon).", "search for sites and paths on the learned potential PET-MAD-S v1.6.0 (145 atoms): 1,151 s on 16 vCPUs (AMD EPYC).", "r²SCAN+rVV10 single points that steer the search in the DFT code, 18 runs (145 atoms): 169 to 977 s each on 16 vCPUs (AMD EPYC, Intel Xeon, Intel Xeon 6975P-C).", "search for sites and paths on the learned potential PET-OMat-S v1.0.0, corrected to the DFT points so far, 25 runs (145 atoms): 1,194 to 10,280 s each on 16 vCPUs (AMD EPYC, Intel Xeon).", "r²SCAN+rVV10 points that settle a minimum, and its search for lower states, in the DFT code (145 atoms): 2,078 s on 16 vCPUs (Intel Xeon).", "r²SCAN+rVV10 points that settle a saddle, and its search for lower states, in the DFT code, 3 runs (145 atoms): 2,664 to 4,911 s each on 16 vCPUs (Intel Xeon).", "r²SCAN+rVV10 single points that steer the search in the DFT code, 18 runs (145 atoms): 10 to 27 s each on one H100.", "r²SCAN+rVV10 points that settle a minimum, and its search for lower states, in the DFT code, 6 runs (145 atoms): 59 to 136 s each on one H100.", "r²SCAN+rVV10 points that settle a saddle, and its search for lower states, in the DFT code, 35 runs (145 atoms): 48 to 481 s each on one H100.", "r²SCAN+rVV10 single point of a clean slab, with the search for lower states, in the DFT code (144 atoms): 631 s on 16 vCPUs (Intel Xeon).", "r²SCAN+rVV10 states of a free atom in the DFT code (1 atoms): 24 s on 8 vCPUs (AMD EPYC).", "r²SCAN+rVV10 single point of a clean slab, for its band edges, in the DFT code (144 atoms): 10 s on one H200.", "r²SCAN+rVV10 single points for the adatom's vibrations in the DFT code, 2 runs (145 atoms): 30 to 35 s each on one H100.", "rev-vdW-DF2 relaxation of a clean slab, 2 runs (144 atoms): 95 to 493 s each on 16 vCPUs (AMD EPYC 9755, Intel Xeon).", "rev-vdW-DF2 single point of a clean slab, with the search for lower states, in the DFT code (144 atoms): 409 s on 16 vCPUs (Intel Xeon).", "rev-vdW-DF2 states of a free atom in the DFT code (1 atoms): 20 s on 8 vCPUs (AMD EPYC).", "rev-vdW-DF2 points that settle a saddle, and its search for lower states, in the DFT code, 5 runs (145 atoms): 75 to 102 s each on one H100.", "rev-vdW-DF2 points that settle a minimum, and its search for lower states, in the DFT code, 3 runs (145 atoms): 49 to 56 s each on one H100.", "rev-vdW-DF2 single points that steer the search in the DFT code, 21 runs (145 atoms): 11 to 36 s each on one H100.", "PBEsol relaxation of a clean slab, 2 runs (144 atoms): 51 to 389 s each on 16 vCPUs (AMD EPYC 9755).", "PBEsol single point of a clean slab, with the search for lower states, in the DFT code (144 atoms): 182 s on 16 vCPUs (Intel Xeon 6975P-C).", "PBEsol states of a free atom in the DFT code (1 atoms): 13 s on 8 vCPUs (AMD EPYC).", "PBEsol points that settle a saddle, and its search for lower states, in the DFT code (145 atoms): 34 s on one H100.", "PBEsol points that settle a minimum, and its search for lower states, in the DFT code, 3 runs (145 atoms): 28 to 47 s each on one H100.", "HSE06+D3(BJ) single point of a clean slab, with the search for lower states, in the DFT code (144 atoms): 79 s on one H100.", "HSE06+D3(BJ) states of a free atom in the DFT code (1 atoms): 50 s on 8 vCPUs (AMD EPYC).", "HSE06+D3(BJ) single point of a clean slab, for its band edges, in the DFT code (144 atoms): 15 s on one H100.", "HSE06+D3(BJ) single points, with the search for lower states, in the DFT code (145 atoms): 217 s on one H100."]}